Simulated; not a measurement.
{"formula": "Rb3KAg2Sb2", "space_group": "Pm", "property": "Mössbauer parameters", "of": {"nucleus": "121Sb"}, "method": {"name": "r²SCAN+rVV10", "program": "dft", "known_error": "In our tests its isomer shifts missed 16 measured ones by 0.5 mm/s on average, and its quadrupole couplings missed 83 measured ones of various elements, three of them Sb's, by 10% in the median."}, "notes": ["The parameters are for atoms at rest. Velocities are for the γ ray of 37.13 keV. The coupling is eQVzz, for the ground level's tabulated quadrupole moment Q of −543 mb (Stone, IAEA, INDC(NDS)-0833, 2021). A site's number counts its element's sites in the structure's order.", "The isomer shift is against InSb, from the density at the nucleus by a straight line that is fitted to the measured shifts of 16 sites. In our tests that line put InSb itself at +0.47 mm/s, and not at zero. How well it ranks similar crystals hasn't been tested.", "Spin–orbit coupling is left out, which can move the gradients at and beside Sb. In our tests it moved some heavy elements' by next to nothing, and Bi's in Bi₂Se₃ by over half.", "Where the asymmetry is near 1, the signs and Vzz's axis say little.", "The remaining notes are on the crystal's structure and ground state.", "The gap in r²SCAN+rVV10 is typically 20 to 30% too narrow, by our tests."], "values": {"sites": {"Sb1": {"isomer_shift_mm_per_s": 1.08, "quadrupole_coupling_mm_per_s": 4.62, "Vzz_1e21_V_per_m2": -10.5, "asymmetry": 0.46, "Vzz_axis": "at 89° to its shortest bond (to Ag)"}, "Sb2": {"isomer_shift_mm_per_s": 1.08, "quadrupole_coupling_mm_per_s": -3.55, "Vzz_1e21_V_per_m2": 8.09, "asymmetry": 0.91, "Vzz_axis": "at 37° to its shortest bond (to Ag)"}}, "mean_isomer_shift_mm_per_s": 1.08}, "structure": {"cell": {"a": 6.672, "b": 6.372, "c": 6.99, "beta": 104.3}, "sites": [["Rb", "1a", 0, 0, 0], ["Rb", "1a", 0.3501, 0, 0.6661], ["Rb", "1b", 0.0669, 0.5, 0.3547], ["K", "1b", 0.7202, 0.5, 0.6869], ["Ag", "2c", 0.5327, 0.249, 0.1811], ["Sb", "1a", 0.7885, 0, 0.4436], ["Sb", "1b", 0.2852, 0.5, 0.9138]], "relaxed_in": "r²SCAN+rVV10", "starting_structure": "a calculated one from the Open Quantum Materials Database"}, "ground_state": {"method": "r²SCAN+rVV10", "program": "dft", "energy_above_hull_meV_per_atom": 3, "magnetic_order": "none"}, "notes_on_the_results": {"notes": ["By Löwdin's projections, Sb1's valence shell holds 1.74 s and 4.56 p electrons, of which the p orbital along the axis of Vzz holds 1.64 electrons, and the two across it 1.46 each on average; Sb2's valence shell holds 1.74 s and 4.55 p electrons, of which the p orbital along the axis of Vzz holds 1.43 electrons, and the two across it 1.56 each on average. These counts move charge from anions to cations, so they compare only between sites with like neighbours, and to about 0.03 electron. In our tests an imbalance of under 0.2 electron followed the gradient poorly. In a few test crystals an s electron was worth about −19 mm/s of shift, and a p electron +1."]}, "run_times": {"this_property": ["r²SCAN+rVV10 single point with electric field gradients (8 atoms, 150 k-points): 63 s on 4 vCPUs (Intel Xeon).", "r²SCAN+rVV10 single point (8 atoms, 150 k-points): 81 s on 4 vCPUs (Intel Xeon).", "Together these used 9.6 vCPU-minutes."]}}